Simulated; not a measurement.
{"property": "energy of a planar fault", "host": "GaP", "host_structure": "zinc-blende", "fault": "extrinsic stacking fault on (1 1 1)", "series": ["The extrinsic stacking fault on (1 1 1) in zinc-blende crystals", "Planar faults in zinc-blende GaP"], "definition": "The energy is the excess over the perfect crystal, for each unit of the fault's area.", "method": "r²SCAN, with plane waves and PAW, in a periodic cell of 32 atoms with no vacuum, and one fault in its 50 Å. The stacking defines the structure, so none was searched for. The atoms and the cell relaxed along the normal, keeping the threefold symmetry. The plane waves faded out smoothly about a cutoff of 360 eV, with Gaussian smearing of 0.01 eV, and energies are taken to zero width. It was relaxed on 7×7×1 k-points, and its energy is on 12×12×1. The DFT code's search for lower electronic states ran on each final structure, and included magnetic ones. HSE06, PBEsol and LDA repeated it as single points on r²SCAN's structures, at 300, 300 and 300 eV. The structures were scaled by 0.998 for PBEsol and 0.989 for LDA, which brings the pure host to that functional's own volume. HSE06 took the coarser mesh, and its energies add r²SCAN's change from that to the finer one. TASK gave band edges alone. There is no spin–orbit coupling, and no vibration or temperature. Neighbours are listed out to 2.88 Å, or to 1.22 times the nearest one's distance if that is more.", "known_errors": "Against measured intrinsic, I2 and single Shockley faults in 20 semiconductors, the median error was 10% (6 mJ/m²) in r²SCAN, 11% in HSE06, 18% in PBEsol and 29% in LDA. r²SCAN missed by a factor of 1.7 to 4.6 in ZnO, where it was low, and in GaN, InN, BeO, ZnS and ZnSe, where it was high. Other stackings' energies weren't checked. Cells half as long again moved 14 faults' energies by 1.2 mJ/m² (0.5%) on average, and at most by 9 (2.5%).", "fault_energy_mJ_per_m2": {"r2SCAN": 43.2, "HSE06": 35.8, "PBEsol": 33.8, "LDA": 35.7}, "agreement": "The methods agree on the sign. They span 9.4, or 25% of their mean size.", "band_edges": {"about": "These are one-electron levels of the repeated cell, with no exciton. Each shift is from the perfect crystal's edge, aligned by the atoms' potentials midway between faults, and a narrowing over the gap means that the bands overlap. r²SCAN looked for the edges at the crystal's valleys and along lines of the plane's zone, and the other functionals took its best k-points, which are in the cell's first two reciprocal vectors. A share is a level's within 6 Å of a fault's middle, where 25% of the atoms lie. A level that the fault binds weakly or repels depends on the faults' spacing, and on the field that their steps of potential leave between them. A shift away from the gap comes from the repetition, and a lone fault has none. Against 12 measured falls of an exciton's energy at stacking faults, HSE06's narrowing had a median error of 23% (0.03 eV). It was within 15% for six of seven faults in 4H-SiC and 78% too large for the (4,1) fault, and 31 to 52% too small in GaN, ZnO and GaAs. Other boundaries' levels weren't checked. Cells half as long again moved five narrowings by 0.02 eV (14%) on average, and more than doubled 3C-SiC's, which is polar.", "HSE06": {"perfect_gap_eV": 2.258, "narrowing_eV": 0.02, "last_filled_level": {"shift_eV": 0.02, "share_near_a_fault": 0.51, "k_in_the_plane": [0.0, 0.0]}, "first_empty_level": {"shift_eV": 0.0, "share_near_a_fault": 0.31, "k_in_the_plane": [0.431, 0.0]}}, "r2SCAN": {"perfect_gap_eV": 1.848, "narrowing_eV": 0.031, "last_filled_level": {"shift_eV": 0.02, "share_near_a_fault": 0.49, "k_in_the_plane": [0.0, 0.0]}, "first_empty_level": {"shift_eV": -0.011, "share_near_a_fault": 0.39, "k_in_the_plane": [0.431, 0.0]}}, "TASK": {"perfect_gap_eV": 2.381, "narrowing_eV": 0.021, "last_filled_level": {"shift_eV": 0.017, "share_near_a_fault": 0.46, "k_in_the_plane": [0.0, 0.0]}, "first_empty_level": {"shift_eV": -0.004, "share_near_a_fault": 0.34, "k_in_the_plane": [0.431, 0.0]}}, "agreement_on_the_narrowing": "The methods agree on the sign. They span 0.011, or 46% of their mean size."}, "rise_in_an_electron's_potential_energy_across_the_fault_towards_the_cation_face_eV": {"r2SCAN": -0.01, "HSE06": 0.0, "PBEsol": -0.012, "LDA": -0.02}, "at_the_fault_r2SCAN": {"energy_for_each_cell_of_the_plane_meV": 34.7, "area_of_that_cell_ang2": 12.87, "on_the_coarser_mesh_mJ_per_m2": 43.4, "expansion_along_the_normal_ang": 0.031, "before_relaxing_mJ_per_m2": 45.2, "layers_by_cubic_or_hexagonal_stacking": "ccccccchchcccccc", "nearest_inequivalent_atoms": [{"element": "P", "height_ang": -5.13, "stacking": "cubic", "neighbours_ang": "4 Ga at 2.362", "bader_charge_e": -0.93}, {"element": "Ga", "height_ang": -4.34, "stacking": "hexagonal", "neighbours_ang": "3 P at 2.363, 1 P at 2.373", "bader_charge_e": 0.92}, {"element": "P", "height_ang": -1.97, "stacking": "hexagonal", "neighbours_ang": "3 Ga at 2.361, 1 Ga at 2.373", "bader_charge_e": -0.93}, {"element": "Ga", "height_ang": -1.18, "stacking": "cubic", "neighbours_ang": "4 P at 2.360", "bader_charge_e": 0.93}, {"element": "P", "height_ang": 1.18, "stacking": "cubic", "neighbours_ang": "1 Ga at 2.358, 3 Ga at 2.363", "bader_charge_e": -0.92}, {"element": "Ga", "height_ang": 1.97, "stacking": "hexagonal", "neighbours_ang": "3 P at 2.363, 1 P at 2.373", "bader_charge_e": 0.92}, {"element": "P", "height_ang": 4.34, "stacking": "hexagonal", "neighbours_ang": "3 Ga at 2.362, 1 Ga at 2.373", "bader_charge_e": -0.93}, {"element": "Ga", "height_ang": 5.13, "stacking": "cubic", "neighbours_ang": "4 P at 2.361", "bader_charge_e": 0.93}]}, "perfect_crystal_r2SCAN": {"space_group": "F-43m (216)", "unstrained_cell_to_which_the_indices_refer": {"a_ang": 5.452, "b_ang": 5.452, "c_ang": 5.452, "alpha": 90.0, "beta": 90.0, "gamma": 90.0}, "bulk_modulus_at_fixed_shape_and_sites_GPa": 88, "unstrained_gap_eV": 1.85, "atoms": [{"element": "P", "neighbours_ang": "4 Ga at 2.361", "bader_charge_e": -0.92}, {"element": "Ga", "neighbours_ang": "4 P at 2.361", "bader_charge_e": 0.92}]}, "structure_r2SCAN": {"space_group": "P3m1 (156)", "cell_ang": [[3.855, 0.0, 0.0], [1.928, 3.339, 0.0], [0.0, 0.0, 50.395]], "atoms_ang": ["Ga 0.000 0.000 -0.015", "P 0.000 0.000 2.346", "Ga 3.855 2.226 3.133", "P 3.855 2.226 5.493", "Ga 1.928 1.113 6.280", "P 1.928 1.113 8.641", "Ga 0.000 0.000 9.428", "P 0.000 0.000 11.789", "Ga 3.855 2.226 12.576", "P 3.855 2.226 14.936", "Ga 1.928 1.113 15.723", "P 1.928 1.113 18.084", "Ga 0.000 0.000 18.871", "P 0.000 0.000 21.230", "Ga 3.855 2.226 22.023", "P 3.855 2.226 24.395", "Ga 0.000 0.000 25.184", "P 0.000 0.000 27.542", "Ga 1.928 1.113 28.334", "P 1.928 1.113 30.707", "Ga 0.000 0.000 31.496", "P 0.000 0.000 33.855", "Ga 3.855 2.226 34.642", "P 3.855 2.226 37.002", "Ga 1.928 1.113 37.789", "P 1.928 1.113 40.150", "Ga 0.000 0.000 40.937", "P 0.000 0.000 43.298", "Ga 3.855 2.226 44.084", "P 3.855 2.226 46.445", "Ga 1.928 1.113 47.232", "P 1.928 1.113 49.593"]}, "run_times": ["r²SCAN relaxation of the perfect crystal, in the DFT code (2 atoms): 7 s on 8 vCPUs (AMD EPYC).", "r²SCAN relaxation of a fault, with single points of it and of the perfect crystal, in the DFT code (32 atoms): 120 s on 16 vCPUs (AMD EPYC).", "HSE06 single points on r²SCAN's structures, in the DFT code (32 atoms): 514 s on 16 vCPUs (Intel Xeon).", "PBEsol search for the perfect crystal's volume, in the DFT code (2 atoms): 5 s on 8 vCPUs (AMD EPYC).", "PBEsol single points on r²SCAN's structures, in the DFT code (32 atoms): 86 s on 16 vCPUs (Intel Xeon).", "LDA search for the perfect crystal's volume, in the DFT code (2 atoms): 5 s on 8 vCPUs (AMD EPYC).", "LDA single points on r²SCAN's structures, in the DFT code (32 atoms): 73 s on 16 vCPUs (Intel Xeon).", "TASK single points on r²SCAN's structures, in the DFT code (32 atoms): 482 s on 16 vCPUs (Intel Xeon Platinum 8259CL)."]}